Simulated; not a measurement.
{"reaction": "ReF3 → ReF2 + F", "what": "Loss of F from rhenium trifluoride as a radical, in the gas", "about": "Each species is calculated as one uncharged molecule in vacuum, in its lowest form found, whatever its form in a real solid, liquid or vapour. Molecules are chosen to fill series, and some have never been made.", "series": ["Loss of F from MF3 as a radical, in the gas", "Loss of X from ReX3 as a radical, in the gas", "Loss of F from ReFₙ as a radical, in the gas"], "method": {"program": "The DFT code, in Gaussian basis sets, with all electrons and scalar relativity (X2C).", "structures": "Shapes, conformers and spins were searched with the learned potential OrbMol-v2. The lowest few of each spin were then relaxed in PBE0-D3(BJ), which also gave the harmonic vibrations. That used x2c-TZVPPall on C and H, and the energies' basis on other atoms.", "energies": "Single points on those structures, each with a search for lower electronic states, in x2c-TZVPPall (quadruple zeta from K on) with added diffuse functions, and with no counterpoise correction. Open shells are unrestricted, and so is a singlet where that lowers it. Each species has the spin that is lowest in ωB97M-V, which is the main method. ωB97M(2) is a double hybrid. Its second-order term can fail badly for a partly filled d shell, above all in the first row.", "CCSD(T)": "On restricted Hartree–Fock orbitals, in x2c-TZVPPall, plus MP2's change on going to x2c-QZVPPall with added diffuse functions. Hf to Hg instead have cc-pwCVTZ-PP and cc-pwCVQZ-PP, with core potentials. The valence is correlated, with any shells just under it, and the rest is frozen. It isn't extrapolated to a complete basis.", "thermal_terms": "An ideal gas at 1 bar, of rigid rotors with PBE0-D3(BJ)'s unscaled harmonic vibrations. The entropy of modes under about 100 cm⁻¹ is damped by Grimme's formula. Only one conformer counts, so entropies and free energies of floppy molecules are rough. All the methods share these terms, and the spin–orbit shift.", "charges_and_bond_orders": "Intrinsic charges and spin populations come from the DFT code's own form of intrinsic atomic orbitals, and bond orders are Wiberg–Mayer indices in similar orbitals.", "spin_orbit_coupling": "Its shift is that of self-consistent two-component PBE0, in a triple-zeta basis with spin–orbit core potentials on heavy atoms. A light degenerate radical has its first-order lowering instead, and a free F, Cl or Br atom has its hydride's shift plus that lowering (an atom's from the DFT code's built-in PBE atom)."}, "check_against_measurements": "On 30 measured transition metals' bond enthalpies (nearly all to F, Cl or methyl, and none of them to Zr or Hf), ωB97M-V is off by a mean of 18 kJ/mol (4.8%), and passes the marks that were set beforehand. Its changes between like molecules are 23% off, and 47 of the 49 clear ones have the right sign. The other methods' mean errors are PBE0-D3(BJ) 3.7%, r²SCAN-D4 6.2%, ωB97M(2) 5.3%, CCSD(T) 3.8% on 25. CCSD(T)'s leaves out 1 case with a free Cu atom or opposed spins, withheld by a rule made after this check showed that such values can be far off.", "check_of_the_search": "Of 139 random reactions that were searched again, with 2.5 times the effort and other random starts, 0 of 263 species and 2 of 32 saddles came out over 4 kJ/mol lower. The largest fall in a barrier was 41 kJ/mol (13%). The reaction enthalpies moved by a mean of 0.1 kJ/mol (0.04%). That leaves out 1 whose repeat hadn't ended.", "products_less_reactants": {"enthalpy_at_298_K_kJ_per_mol": {"ωB97M-V": 447.4, "PBE0-D3(BJ)": 420.8, "r²SCAN-D4": 455.9, "ωB97M(2)": 444.2, "CCSD(T)": 425.3}, "agreement": "The 5 values agree on its sign. They span 35 kJ/mol, or 8% of ωB97M-V's.", "its_parts_kJ_per_mol": {"ωB97M-V electronic energy": 456.1, "spin–orbit shift": -5.5, "PBE0-D3(BJ) zero-point energy": -7.5, "heating to 298 K": 4.2}, "PBE0-D3(BJ)_entropy_at_298_K_J_per_mol_K": 130, "ωB97M-V_Gibbs_energy_at_1_bar_kJ_per_mol": {"298 K": 409, "500 K": 382, "700 K": 356}, "D3(BJ)_dispersion's_part_of_PBE0's_value_kJ_per_mol": 1.8}, "the_broken_bond_in_PBE0-D3(BJ)": {"ligand": "F", "distances_Å": {"Re–F": 1.811}, "bond_order": 0.88, "relaxed_force_constant_N_per_m": 544, "ligand's_intrinsic_charge_e": -0.44, "ligand's_Bader_charge_e": -0.6, "electronic_energy_to_part_the_unrelaxed_fragments_kJ_per_mol": 544, "their_relaxation_afterwards_kJ_per_mol": {"the rest": -115, "the ligand": 0}}, "ceilings_on_the_rate": {"method": "A rough ceiling, as no path was searched: the equilibrium constant, times the rate at which the two products would rejoin if every collision of hard spheres 5 Å across did so, and at most kT/h. A barrier to rejoining, a change of spin or the need to line up makes the real rate lower, perhaps by powers of ten. It's the forward rate alone, in the high-pressure limit, so a small molecule at a reactor's pressure can be far slower, and a surface far faster. The rates aren't checked against measurements, and an error of 10 kJ/mol changes one 8-fold at 300 °C. The methods share their entropies, whose error can be tenfold too, and isn't in the spread.", "200 °C": {"log10_of_the_rate_per_s": {"ωB97M-V": -32.6, "PBE0-D3(BJ)": -29.7, "r²SCAN-D4": -33.6, "ωB97M(2)": -32.3, "CCSD(T)": -30.2}, "spread_across_methods_in_powers_of_ten": 3.9, "in_ωB97M-V": {"set_by": "the products' parting", "ΔH_kJ_per_mol": 449, "log10_of_the_prefactor_of_exp(−ΔH/RT)_per_s": 16.9}}, "300 °C": {"log10_of_the_rate_per_s": {"ωB97M-V": -24.0, "PBE0-D3(BJ)": -21.6, "r²SCAN-D4": -24.8, "ωB97M(2)": -23.7, "CCSD(T)": -22.0}, "spread_across_methods_in_powers_of_ten": 3.2, "in_ωB97M-V": {"set_by": "the products' parting", "ΔH_kJ_per_mol": 449, "log10_of_the_prefactor_of_exp(−ΔH/RT)_per_s": 16.9}}, "400 °C": {"log10_of_the_rate_per_s": {"ωB97M-V": -18.0, "PBE0-D3(BJ)": -15.9, "r²SCAN-D4": -18.7, "ωB97M(2)": -17.7, "CCSD(T)": -16.3}, "spread_across_methods_in_powers_of_ten": 2.7, "in_ωB97M-V": {"set_by": "the products' parting", "ΔH_kJ_per_mol": 450, "log10_of_the_prefactor_of_exp(−ΔH/RT)_per_s": 16.9}}}, "species": [{"species": "ReF3", "name": "rhenium trifluoride", "formula": "F3Re", "spin": "triplet", "⟨S²⟩_in_ωB97M-V": 2.006, "spins_tried": ["singlet", "triplet", "quintet"], "electronic_energies_of_other_low_spins_over_this_one_kJ_per_mol": {"quintet": {"ωB97M-V": 25.5, "PBE0-D3(BJ)": 9.2, "r²SCAN-D4": 17.3, "ωB97M(2)": 25.1}, "broken-symmetry singlet (a mixture of spins, with ⟨S²⟩ = 1.02 in ωB97M-V)": {"ωB97M-V": 38.3, "PBE0-D3(BJ)": 37.0, "r²SCAN-D4": 29.6, "ωB97M(2)": 36.5}}, "starts_relaxed": {"by the learned potential": 54, "by DFT, until clearly higher": 15}, "in_PBE0-D3(BJ)": {"bonds_to_the_centre": [{"ligand": "F", "count": 3, "distances_Å": {"Re–F": 1.811}, "bond_order": 0.88, "relaxed_force_constant_N_per_m": 544, "ligand's_intrinsic_charge_e": -0.44}], "angles_degrees": {"F–Re–F": [120]}, "centre's_charge_e": {"intrinsic": 1.31, "Bader": 1.81}, "centre's_intrinsic_spin_population": 1.83, "dipole_moment_D": 0.0, "highest_filled_level_eV": -6.45, "orbital_gap_eV": 3.82, "zero_point_energy_kJ_per_mol": 16.5, "entropy_at_298_K_J_per_mol_K": 312, "strongest_harmonic_infrared_bands_[cm⁻¹,km/mol]": [[178, 6], [742, 279]], "atoms_Å": "Re 0.000 0.000 0.000; F -0.417 0.870 -1.532; F -1.220 -0.122 1.333; F 1.637 -0.748 0.200"}}, {"species": "ReF2", "name": "rhenium difluoride", "formula": "F2Re", "spin": "sextet", "⟨S²⟩_in_ωB97M-V": 8.756, "spins_tried": ["doublet", "quartet", "sextet"], "electronic_energies_of_other_low_spins_over_this_one_kJ_per_mol": {"quartet": {"ωB97M-V": 26.6, "PBE0-D3(BJ)": 57.3, "r²SCAN-D4": 46.6, "ωB97M(2)": 35.8}, "broken-symmetry doublet (a mixture of spins, with ⟨S²⟩ = 1.29 in ωB97M-V)": {"ωB97M-V": 51.8, "PBE0-D3(BJ)": 83.9, "r²SCAN-D4": 57.3, "ωB97M(2)": 56.2}}, "starts_relaxed": {"by the learned potential": 30, "by DFT, until clearly higher": 9}, "in_PBE0-D3(BJ)": {"bonds_to_the_centre": [{"ligand": "F", "count": 2, "distances_Å": {"Re–F": 1.913}, "bond_order": 0.65, "relaxed_force_constant_N_per_m": 406, "ligand's_intrinsic_charge_e": -0.6}], "angles_degrees": {"F–Re–F": [180]}, "centre's_charge_e": {"intrinsic": 1.2, "Bader": 1.41}, "centre's_intrinsic_spin_population": 4.76, "dipole_moment_D": 0.0, "highest_filled_level_eV": -7.11, "orbital_gap_eV": 3.63, "zero_point_energy_kJ_per_mol": 9.0, "entropy_at_298_K_J_per_mol_K": 284, "strongest_harmonic_infrared_bands_[cm⁻¹,km/mol]": [[119, 19], [624, 257]], "atoms_Å": "Re 0.000 0.000 0.000; F 1.790 -0.162 0.655; F -1.790 0.161 -0.656"}}, {"species": "F", "name": "fluorine atom", "formula": "F", "smiles": "[F]", "spin": "doublet", "⟨S²⟩_in_ωB97M-V": 0.752}], "run_times": ["search over shapes, conformers and spins, with the learned potential OrbMol-v2, 2 runs (3 to 4 atoms): 17 to 27 s each on 4 vCPUs (AMD EPYC).", "PBE0-D3(BJ) relaxations and vibrations, in the DFT code, 3 runs (1 to 4 atoms): 4 to 4,092 s each on 4 vCPUs (AMD EPYC).", "single points in four functionals, with PBE0's charges and bond orders, in the DFT code, 7 runs (1 to 4 atoms): 3 to 371 s each on 4 vCPUs (AMD EPYC).", "PBE0 single points without and with spin–orbit coupling, in the DFT code, 3 runs (2 to 4 atoms): 3 to 59 s each on 4 vCPUs (AMD EPYC).", "CCSD(T) in a triple-zeta basis, and MP2 in a quadruple-zeta one, in the DFT code, 2 runs (3 to 4 atoms): 19 to 208 s each on 8 vCPUs (AMD EPYC).", "CCSD(T) in a triple-zeta basis, and MP2 in a quadruple-zeta one, in the DFT code (1 atoms): 4 s on 4 vCPUs (AMD EPYC).", "PBE0-D3(BJ) single points of the two unrelaxed fragments, in the DFT code (3 atoms): 10 s on 4 vCPUs (AMD EPYC)."]}